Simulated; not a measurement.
{"formula": "Ni5Rh5Pt2", "space_group": "C2/m", "property": "Bader charges", "method": {"name": "r²SCAN, with Bader's analysis of the density", "program": "our DFT code", "known_error": "In our tests on over 100 crystals, our DFT code's and VASP's mean charges of an element differed by 0.01 e in the median, and by about 0.3 e at most, in perchlorates, where our DFT code's match a calculation with all the electrons."}, "notes": ["Sites are numbered by element in the order of the structure's list, and are given only where an element's atoms differ by 0.05 e or more.", "A Bader charge is not an oxidation state: in a salt it's usually smaller, and in an alloy it also counts how the atoms share the space.", "Our own script averages the atoms' charges, and gives any maximum of the density on a bond between two like atoms of a non-metal or metalloid to those atoms.", "Electrons between the atoms, as in an electride, count as an atom's unless the density has a maximum there.", "The values leave out spin–orbit coupling.", "The remaining notes are on the crystal's structure and ground state.", "The magnetic orders were compared without spin–orbit coupling, which is strong on Rh, and can change which is lowest.", "r²SCAN can give a metal moments that are too large, or that the real one lacks, and can choose the wrong order."], "values": {"mean_charges_e": {"Ni": 0.25, "Rh": -0.09, "Pt": -0.4}, "charges_of_unlike_sites_e": {"Ni1": 0.33, "Ni2": 0.27, "Ni3": 0.2, "Rh1": -0.17, "Rh2": -0.05, "Rh3": -0.09}, "mean_basin_volumes_Å3": {"Ni": 10.4, "Rh": 14.2, "Pt": 16.1}}, "structure": {"cell": {"a": 11.265, "b": 3.7, "c": 8.355, "beta": 116.79}, "sites": [["Ni", "2a", 0, 0, 0], ["Ni", "4i", 0.0812, 0, 0.744], ["Ni", "4i", 0.1634, 0, 0.499], ["Rh", "2d", 0, 0.5, 0.5], ["Rh", "4i", 0.2513, 0, 0.2603], ["Rh", "4i", 0.4138, 0, 0.7419], ["Pt", "4i", 0.3387, 0, 0.0045]], "relaxed_in": "r²SCAN", "starting_structure": "a calculated one from the Alexandria database"}, "ground_state": {"method": "r²SCAN", "program": "our DFT code", "energy_above_hull_meV_per_atom": 48, "magnetic_order": "ferromagnetic"}, "run_times": {"this_property": ["Our DFT code, r²SCAN single point with Bader charges (12 atoms, 675 k-points, spin-polarised): 2.6 min on 16 vCPUs (Intel Xeon)."]}}